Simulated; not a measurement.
{"series": "Ions by the loss of Br from TaClBrₙ, in the gas", "what_changes": "the number of Br ligands, n", "about": "These values are gathered from the members' own records, and the series may have further members that aren't given here. A pair of members is compared in the methods that have both. The methods disagree on it if two put it in opposite orders, each by more than any stated margin, and it's otherwise too close to tell if one is within that margin. Signs are counted likewise. A percentage is null where the mean size is within the margin. Agreement between methods doesn't show that they're right.", "quantities": [{"quantity": "the threshold at 0 K of dissociative attachment, with the electron on what is lost, in eV", "methods_and_checks": ["A threshold is the least energy that an electron has to bring for the parts at rest, with no barrier or resonance calculated, and a negative one means that the step gives out energy. Single points in PySCF, in a triple-zeta basis with diffuse functions (quadruple zeta for CCSD(T)), on ωB97X-D3(BJ) structures, with a shared spin–orbit shift and, unless the value is vertical, zero-point energy. A member may never have been made. Each ion has the lowest form that any start reached. Other isomers weren't searched for, and may lie lower. Thresholds of attachment aren't checked against measurements."], "members": [{"member": "e⁻ + TaClBr → TaCl + Br⁻", "note": "The methods disagree on the spin of TaClBr: the doublet is lower in ωB97M-V, by up to 0.02 eV. The relaxed TaClBr is taken as the quartet in every method. The methods disagree on the spin of TaCl: the quintet is lower in PBE0-D3(BJ) and r²SCAN-D4, by up to 0.22 eV. The relaxed TaCl is taken as the triplet in every method. Its own record has more doubts.", "ωB97M-V": 0.93, "PBE0-D3(BJ)": 1.36, "r²SCAN-D4": 1.47, "B2GP-PLYP-D3(BJ)": 1.28, "CCSD(T)": 1.07}, {"member": "e⁻ + TaClBr2 → TaClBr + Br⁻", "note": "The methods disagree on the spin of TaClBr2: the singlet is lower in ωB97M-V, by up to 0.02 eV. The relaxed TaClBr2 is taken as the triplet in every method. The methods disagree on the spin of TaClBr: the doublet is lower in ωB97M-V, by up to 0.02 eV. The relaxed TaClBr is taken as the quartet in every method.", "ωB97M-V": 0.82, "PBE0-D3(BJ)": 0.81, "r²SCAN-D4": 0.84, "B2GP-PLYP-D3(BJ)": 0.9, "CCSD(T)": 0.73}, {"member": "e⁻ + TaClBr3 → TaClBr2 + Br⁻", "note": "The methods disagree on the spin of TaClBr2: the singlet is lower in ωB97M-V, by up to 0.02 eV. The relaxed TaClBr2 is taken as the triplet in every method.", "ωB97M-V": 0.47, "PBE0-D3(BJ)": 0.57, "r²SCAN-D4": 0.58, "B2GP-PLYP-D3(BJ)": 0.72, "CCSD(T)": 0.49}, {"member": "e⁻ + TaClBr4 → TaClBr3 + Br⁻", "ωB97M-V": -0.58, "PBE0-D3(BJ)": -0.36, "r²SCAN-D4": -0.3, "B2GP-PLYP-D3(BJ)": -0.17, "CCSD(T)": -0.44}], "agreement": {"margin": 0.05, "all methods": {"on_each_member's_sign": {"agree": 4, "disagree": 0}, "on_each_pair's_order": {"agree": 6, "disagree": 0}}, "PBE0-D3(BJ) against ωB97M-V": {"on_each_member's_sign": {"agree": 4, "disagree": 0}, "on_each_pair's_order": {"agree": 6, "disagree": 0}, "mean_difference": 0.185, "mean_absolute_difference_as_percent_of_the_mean_size": 27.1, "mean_absolute_difference_in_changes_between_members_as_percent_of_their_mean_size": 29.5}, "r²SCAN-D4 against ωB97M-V": {"on_each_member's_sign": {"agree": 4, "disagree": 0}, "on_each_pair's_order": {"agree": 6, "disagree": 0}, "mean_difference": 0.237, "mean_absolute_difference_as_percent_of_the_mean_size": 33.9, "mean_absolute_difference_in_changes_between_members_as_percent_of_their_mean_size": 35.5}, "B2GP-PLYP-D3(BJ) against ωB97M-V": {"on_each_member's_sign": {"agree": 4, "disagree": 0}, "on_each_pair's_order": {"agree": 6, "disagree": 0}, "mean_difference": 0.272, "mean_absolute_difference_as_percent_of_the_mean_size": 38.9, "mean_absolute_difference_in_changes_between_members_as_percent_of_their_mean_size": 22.3}, "CCSD(T) against ωB97M-V": {"on_each_member's_sign": {"agree": 4, "disagree": 0}, "on_each_pair's_order": {"agree": 6, "disagree": 0}, "mean_difference": 0.0525, "mean_absolute_difference_as_percent_of_the_mean_size": 13.9, "mean_absolute_difference_in_changes_between_members_as_percent_of_their_mean_size": 16.6}}}, {"quantity": "the threshold at 0 K of dissociative ionisation, in eV", "methods_and_checks": ["A threshold is the least energy that an electron has to bring for the parts at rest, with no barrier or resonance calculated, and a negative one means that the step gives out energy. Single points in PySCF, in a triple-zeta basis with diffuse functions (quadruple zeta for CCSD(T)), on ωB97X-D3(BJ) structures, with a shared spin–orbit shift and, unless the value is vertical, zero-point energy. A member may never have been made. Each ion has the lowest form that any start reached. Other isomers weren't searched for, and may lie lower. The check that follows covers only the members that are marked as within it. On 16 measured thresholds of dissociative ionisation (of halomethanes, three hydrides and three carbonyls), ωB97M-V is off by a mean of 0.25 eV (2.1%), which passes the limit of 3% that was set beforehand, as do its trends."], "members": [{"member": "e⁻ + TaClBr → TaCl⁺ + Br + 2 e⁻", "note": "The methods disagree on the spin of TaClBr: the doublet is lower in ωB97M-V, by up to 0.02 eV. The relaxed TaClBr is taken as the quartet in every method.", "ωB97M-V": 11.77, "PBE0-D3(BJ)": 11.89, "r²SCAN-D4": 11.96, "B2GP-PLYP-D3(BJ)": 11.94, "CCSD(T)": 11.88}, {"member": "e⁻ + TaClBr2 → TaClBr⁺ + Br + 2 e⁻", "note": "The methods disagree on the spin of TaClBr2: the singlet is lower in ωB97M-V, by up to 0.02 eV. The relaxed TaClBr2 is taken as the triplet in every method.", "ωB97M-V": 11.69, "PBE0-D3(BJ)": 11.74, "r²SCAN-D4": 11.77, "B2GP-PLYP-D3(BJ)": 11.74, "CCSD(T)": 11.73}, {"member": "e⁻ + TaClBr3 → TaClBr2⁺ + Br + 2 e⁻", "ωB97M-V": 11.1, "PBE0-D3(BJ)": 11.15, "r²SCAN-D4": 11.13, "B2GP-PLYP-D3(BJ)": 11.14, "CCSD(T)": 11.05}, {"member": "e⁻ + TaClBr4 → TaClBr3⁺ + Br + 2 e⁻", "ωB97M-V": 9.76, "PBE0-D3(BJ)": 9.84, "r²SCAN-D4": 9.85, "B2GP-PLYP-D3(BJ)": 9.84, "CCSD(T)": 9.76}], "agreement": {"margin": 0.05, "all methods": {"on_each_member's_sign": {"agree": 4, "disagree": 0}, "on_each_pair's_order": {"agree": 6, "disagree": 0}}, "PBE0-D3(BJ) against ωB97M-V": {"on_each_member's_sign": {"agree": 4, "disagree": 0}, "on_each_pair's_order": {"agree": 6, "disagree": 0}, "mean_difference": 0.075, "mean_absolute_difference_as_percent_of_the_mean_size": 0.7, "mean_absolute_difference_in_changes_between_members_as_percent_of_their_mean_size": 3.6}, "r²SCAN-D4 against ωB97M-V": {"on_each_member's_sign": {"agree": 4, "disagree": 0}, "on_each_pair's_order": {"agree": 6, "disagree": 0}, "mean_difference": 0.0975, "mean_absolute_difference_as_percent_of_the_mean_size": 0.9, "mean_absolute_difference_in_changes_between_members_as_percent_of_their_mean_size": 7.4}, "B2GP-PLYP-D3(BJ) against ωB97M-V": {"on_each_member's_sign": {"agree": 4, "disagree": 0}, "on_each_pair's_order": {"agree": 6, "disagree": 0}, "mean_difference": 0.085, "mean_absolute_difference_as_percent_of_the_mean_size": 0.8, "mean_absolute_difference_in_changes_between_members_as_percent_of_their_mean_size": 6.3}, "CCSD(T) against ωB97M-V": {"on_each_member's_sign": {"agree": 4, "disagree": 0}, "on_each_pair's_order": {"agree": 6, "disagree": 0}, "mean_difference": 0.025, "mean_absolute_difference_as_percent_of_the_mean_size": 0.5, "mean_absolute_difference_in_changes_between_members_as_percent_of_their_mean_size": 7.9}}}, {"quantity": "the threshold at 0 K of dissociative attachment, with the electron on what remains, in eV", "methods_and_checks": ["A threshold is the least energy that an electron has to bring for the parts at rest, with no barrier or resonance calculated, and a negative one means that the step gives out energy. Single points in PySCF, in a triple-zeta basis with diffuse functions (quadruple zeta for CCSD(T)), on ωB97X-D3(BJ) structures, with a shared spin–orbit shift and, unless the value is vertical, zero-point energy. A member may never have been made. Each ion has the lowest form that any start reached. Other isomers weren't searched for, and may lie lower. Thresholds of attachment aren't checked against measurements."], "members": [{"member": "e⁻ + TaClBr → TaCl⁻ + Br", "note": "The methods disagree on the spin of TaClBr: the doublet is lower in ωB97M-V, by up to 0.02 eV. The relaxed TaClBr is taken as the quartet in every method. The spin–orbit shift, which is only rough for a transition metal's ions, is 0.50 eV for this value.", "ωB97M-V": 3.03, "PBE0-D3(BJ)": 3.39, "r²SCAN-D4": 3.53, "B2GP-PLYP-D3(BJ)": 3.36, "CCSD(T)": 3.18}, {"member": "e⁻ + TaClBr2 → TaClBr⁻ + Br", "note": "The methods disagree on the spin of TaClBr2: the singlet is lower in ωB97M-V, by up to 0.02 eV. The relaxed TaClBr2 is taken as the triplet in every method. The methods disagree on the spin of TaClBr⁻: the singlet is lower in r²SCAN-D4, by up to 0.09 eV. The relaxed TaClBr⁻ is taken as the triplet in every method.", "ωB97M-V": 2.31, "PBE0-D3(BJ)": 2.7, "r²SCAN-D4": 2.93, "B2GP-PLYP-D3(BJ)": 2.55, "CCSD(T)": 2.36}, {"member": "e⁻ + TaClBr3 → TaClBr2⁻ + Br", "ωB97M-V": 2.09, "PBE0-D3(BJ)": 2.22, "r²SCAN-D4": 2.37, "B2GP-PLYP-D3(BJ)": 2.44, "CCSD(T)": 2.15}, {"member": "e⁻ + TaClBr4 → TaClBr3⁻ + Br", "ωB97M-V": 0.5, "PBE0-D3(BJ)": 0.91, "r²SCAN-D4": 1.12, "B2GP-PLYP-D3(BJ)": 1.14, "CCSD(T)": 0.78}], "agreement": {"margin": 0.05, "all methods": {"on_each_member's_sign": {"agree": 4, "disagree": 0}, "on_each_pair's_order": {"agree": 6, "disagree": 0}}, "PBE0-D3(BJ) against ωB97M-V": {"on_each_member's_sign": {"agree": 4, "disagree": 0}, "on_each_pair's_order": {"agree": 6, "disagree": 0}, "mean_difference": 0.323, "mean_absolute_difference_as_percent_of_the_mean_size": 16.3, "mean_absolute_difference_in_changes_between_members_as_percent_of_their_mean_size": 11.1}, "r²SCAN-D4 against ωB97M-V": {"on_each_member's_sign": {"agree": 4, "disagree": 0}, "on_each_pair's_order": {"agree": 6, "disagree": 0}, "mean_difference": 0.505, "mean_absolute_difference_as_percent_of_the_mean_size": 25.5, "mean_absolute_difference_in_changes_between_members_as_percent_of_their_mean_size": 14.6}, "B2GP-PLYP-D3(BJ) against ωB97M-V": {"on_each_member's_sign": {"agree": 4, "disagree": 0}, "on_each_pair's_order": {"agree": 6, "disagree": 0}, "mean_difference": 0.39, "mean_absolute_difference_as_percent_of_the_mean_size": 19.7, "mean_absolute_difference_in_changes_between_members_as_percent_of_their_mean_size": 15.6}, "CCSD(T) against ωB97M-V": {"on_each_member's_sign": {"agree": 4, "disagree": 0}, "on_each_pair's_order": {"agree": 6, "disagree": 0}, "mean_difference": 0.135, "mean_absolute_difference_as_percent_of_the_mean_size": 6.8, "mean_absolute_difference_in_changes_between_members_as_percent_of_their_mean_size": 10.0}}}]}